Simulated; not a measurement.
{"subject": "AlAs with Si on 3.12% of the As sites (6.8×10²⁰ cm⁻³)", "series": ["Dopants on 3.12% of the As sites of AlAs (6.8×10²⁰ cm⁻³)", "Si on As in AlAs"], "host": {"name": "AlAs", "space_group": "F-43m", "conventional_vectors_ang": {"a": [5.679, 0.0, 0.0], "b": [0.0, 0.0, 5.679], "c": [0.0, -5.679, 0.0]}, "about": "Its lattice was relaxed beforehand in our DFT code, with r²SCAN.", "conduction_edge_at": "X", "valence_edge_at": "Γ"}, "cell": {"about": "One neutral dopant in a periodic cell with the undoped lattice, so the dopants form an ordered array, all of them substitutional, with no pairs, clusters or compensating defects. It doesn't show whether so much can be dissolved, or how much of it would be active in a real sample. In particular, one neutral dopant can't form a negative DX centre by taking another's electron.", "formula": "Al32As31Si", "nearest_dopants_apart_ang": 11.4, "vectors_ang": [[11.357, 0.0, 0.0], [0.0, 11.357, 0.0], [0.0, 0.0, 11.357]]}, "structure": {"method": "r²SCAN in VASP 6.6.1 (our patched build), on a k-mesh of 3×3×3, through Γ, with our own optimiser. PBEsol first relaxed 6 starts with no symmetry in a cell of 64 atoms: the dopant on its site, with its neighbours moved out or in, with a bond broken in either of two ways, and shaken. r²SCAN then relaxed the lowest few there, each with the symmetry that it nearly had, and the best once more with no symmetry and a bond stretched. A form with less symmetry is taken only if it's lower by about 0.03 eV. In r²SCAN, a dopant whose valence differs from the replaced atom's began with a moment, and unless one is given lost it, or was lower without it. A hybrid's own relaxation, which wasn't run, might trap a carrier that this leaves free.", "site": "As site, beside 4 Al", "point_group": "-43m", "keeps_the_site's_symmetry": true, "dopant's_move_ang": 0.0, "bonds_ang": ["Al 2.425", "Al 2.425", "Al 2.425", "Al 2.425"], "the_replaced_atom's_bonds_ang": ["Al 2.459", "Al 2.459", "Al 2.459", "Al 2.459"], "atoms_near_the_dopant_ang": ["Si 0.000 0.000 0.000", "Al -1.400 1.400 1.400", "Al -1.400 -1.400 -1.400", "Al 1.400 1.400 -1.400", "Al 1.400 -1.400 1.400", "As -0.004 -2.844 -2.844", "As 2.844 0.004 -2.844", "As 2.844 -2.844 0.004", "As -0.004 2.844 2.844", "As 0.004 2.844 -2.844", "As 0.004 -2.844 2.844", "As 2.844 -0.004 2.844", "As 2.844 2.844 -0.004", "As -2.844 0.004 2.844", "As -2.844 -0.004 -2.844", "As -2.844 2.844 0.004", "As -2.844 -2.844 -0.004"]}, "lattice_strain": {"method": "r²SCAN in VASP 6.6.1 (our patched build): the doped cell's stress, less the undoped cell's and corrected for the plane waves' cutoff and the forces left on its atoms, over the host's stiffness. This is the strain that would free the cell, to first order, averaged over the dopant's orientations. It includes the free carriers' own effect. The bands below are at the undoped lattice, and the gap's further change is the undoped host's under this strain, in r²SCAN.", "known_error": "Against measured lattices, for 17 dopants in Si, Ge, diamond, GaAs, GaSb and two oxides, the median error in the strain over the dopants' density was 0.25 Å³, or 9%, with every sign right, which passed our check. In those oxides, Nb's in SrTiO₃ was 1% too large, and Sn's in In₂O₃ 37% too small. It has no layered host.", "mean_linear_strain_percent": 0.042, "linear_strain_over_the_dopants'_density_ang3": 0.62, "gap's_further_change_eV": 0.002}, "bands": {"method": "Each method is a self-consistent run in VASP 6.6.1 (our patched build) on the structure above, with a Gaussian smearing of 0.08 eV and no spin–orbit coupling. Our own script unfolds its orbitals by projecting them on the host's Bloch states. A doped cell's band edge is where most of the weight of the host's edge state has gone, so the dopant's own states may lie in the gap beyond it. Where the dopant splits degenerate states, an edge or valley is the mean of those that fold onto one k-point of the cell. Changes are from the same cell with no dopant, and an edge's own shift is against the mean potential at the cores of the host's atoms beyond the dopant's neighbours. A share on an atom is that of the weight within all the atoms' spheres. Carriers count as free where over half of their orbital (or 35%, if that gives a whole number of them) lies on the host's few states nearest the edge, or nearly all on its nearest dozen, and the edge itself holds some. Two filled orbitals that share one such state evenly count as one. The plane waves reach 330 eV, with the PAW files Al_GW, As_GW and Si_GW. The undoped host's Fermi surface for that many carriers comes from fine k-meshes of its primitive cell, in the same method, at 0 K, and gives the rigid bands' values. The unfolded band's shift and slope at 4 pairs of k-points then give the values with the dopant, and those with the same carriers in a uniform background in its place. Those points lie away from the array's Bragg planes, on HSE06's surface for the nearest of 0.5, 1, 2 or 3 carriers in the cell. An ordered array also slows an orbital just by mixing in the host's states that it folds nearby, as a random alloy wouldn't. So the slope is divided by that which the same mixture of up to 14 of the nearest would have in the rigid bands. The Fermi level and the edges keep the array's repulsion between those states, except among nearly level ones, whose mean is taken. The optical mass is ne²/ε₀ωp², with ωp unscreened, so a measured plasma edge lies lower by about √ε∞. It has no enhancement by phonons. None of these functionals has the carriers' dynamical screening, which narrows a real doped crystal's gap, and only the hybrid has part of their exchange. The array folds host states near the valence edge onto each other, and the dopant's self-consistent potential mixes them. The scattering potential is the root-mean-square matrix element between those that first become nearly level, about 0.17 eV from the edge and 0.55 Å⁻¹ apart, times the cell's volume. Where a second band is nearly level at the same wavevector, the mean includes the element with it too, which may be zero by symmetry. In the Born approximation the rate of scattering between them goes as its square. It isn't a mobility, and says nothing of scattering between other states. It's left out where the dopant mixes them strongly with further levels.", "known_error": "The masses missed our check against measured plasma energies: for 10 pairs of host and dopant, HSE06's median error was 32%, and the meta-GGAs' 19 to 34%. In HSE06, Mo in In₂O₃ got no mass, and counts as a miss. P in Ge was within 1%, Sn in In₂O₃ about 10% too light, C in GaAs 45% too heavy, and Nb in SrTiO₃ 65% too light. Two labs' masses for Al in ZnO themselves differ by a factor of 1.8. The rise of the absorption edge, or of the Fermi level over the valence edge, missed our check: for 10 donors in oxides and GaN, HSE06's was always above the measured one, by a median of 0.24 eV, or 82%, and the meta-GGAs' by 0.23 to 0.29 eV. It had the right order in 39 of the 41 pairs of one lab's samples that differ by over 0.05 eV. The gap's narrowing by carriers missed our check: for Si in β-Ga₂O₃ and Zn in GaAs, HSE06 gave only about 12% of that inferred from measurements, and the meta-GGAs about 5%. In our tests on F in ZnO and Al in Si, a cutoff of 620 eV with finer grids moved the meta-GGAs' change of gap, Fermi level and mass by at most 1%. For Al in 54 atoms of Si, a finer k-mesh moved HSE06's by 3%, 1% and under 1%. The array's shape matters. For 147 dopants in two shapes of cell, scaled to one concentration, r²SCAN's change of gap differed by a median of 0.012 eV (28% of it), and for one in ten by over 0.04 eV, or more than its own size. Between two shapes of cell, for 120 donors and acceptors in r²SCAN, the dopant's effect on the Fermi level differed by a median of 0.006 eV (2% of its depth), and for one in ten by over 0.04 eV (9%). Its effect on the mass differed by under 4% of the mass for nine in ten.", "HSE06, a screened hybrid": {"k_mesh": "2×2×2, shifted off Γ", "spin": "It was run without spin.", "outcome": "Each dopant gives 1 free hole to the host's valence band, or 6.8×10²⁰ cm⁻³.", "undoped_gap_eV": 2.086, "gap_change_eV": -0.143, "conduction_edge": {"shift_eV": 0.036, "weight_kept_percent": 99, "on_the_dopant_percent": 0.9, "split_between": [{"shift_eV": 0.021, "weight_percent": 67}, {"shift_eV": 0.065, "weight_percent": 33}]}, "valence_edge": {"shift_eV": 0.179, "weight_kept_percent": 86, "on_the_dopant_percent": 9.2, "split_between": [{"shift_eV": -0.436, "weight_percent": 14}, {"shift_eV": 0.179, "weight_percent": 86}]}, "free_holes": {"with_the_dopant": {"fermi_level_below_the_valence_edge_eV": 0.126, "fermi_level_below_the_conduction_edge_eV": 2.069, "optical_mass_in_electron_masses": 0.519, "unscreened_plasma_energy_eV": 1.35}, "undoped_in_a_uniform_background": {"gap_change_eV": 0.004, "fermi_level_below_the_valence_edge_eV": 0.153, "optical_mass_in_electron_masses": 0.52, "unscreened_plasma_energy_eV": 1.35}, "undoped_with_rigid_bands": {"fermi_level_below_the_valence_edge_eV": 0.15, "optical_mass_in_electron_masses": 0.523, "unscreened_plasma_energy_eV": 1.34, "states_at_the_fermi_level_per_eV_cm3": 6.7e+21}}, "band_at_the_fermi_surface": {"slope_over_the_undoped_band's": 1.01, "at_each_pair_of_k_points": [1.02, 1.02, 1.0, 1.0], "with_only_the_seven_nearest_put_down_to_the_array": 0.92, "with_the_array's_own_slowing": 0.83, "weight_kept_percent": 72, "on_the_dopant_percent": 11.0, "mostly_in_its_shell": "p", "on_the_replaced_atom_when_undoped_percent": 2.6}, "scattering_potential_for_holes_eV_ang3": 100.0}, "r²SCAN, a meta-GGA": {"k_mesh": "6×6×6, shifted off Γ", "spin": "It was started with a moment, and lost it.", "outcome": "Each dopant gives 1 free hole to the host's valence band, or 6.8×10²⁰ cm⁻³.", "undoped_gap_eV": 1.807, "gap_change_eV": -0.123, "conduction_edge": {"shift_eV": 0.037, "weight_kept_percent": 99, "on_the_dopant_percent": 0.9, "split_between": [{"shift_eV": 0.023, "weight_percent": 67}, {"shift_eV": 0.066, "weight_percent": 33}]}, "valence_edge": {"shift_eV": 0.16, "weight_kept_percent": 85, "on_the_dopant_percent": 9.6, "split_between": [{"shift_eV": -0.405, "weight_percent": 14}, {"shift_eV": 0.16, "weight_percent": 85}]}, "free_holes": {"with_the_dopant": {"fermi_level_below_the_valence_edge_eV": 0.118, "fermi_level_below_the_conduction_edge_eV": 1.802, "optical_mass_in_electron_masses": 0.545, "unscreened_plasma_energy_eV": 1.31}, "undoped_in_a_uniform_background": {"gap_change_eV": 0.025, "fermi_level_below_the_valence_edge_eV": 0.143, "optical_mass_in_electron_masses": 0.545, "unscreened_plasma_energy_eV": 1.31}, "undoped_with_rigid_bands": {"fermi_level_below_the_valence_edge_eV": 0.144, "optical_mass_in_electron_masses": 0.543, "unscreened_plasma_energy_eV": 1.32, "states_at_the_fermi_level_per_eV_cm3": 7e+21}, "rigid_bands'_change_with_spin_orbit_coupling": {"fermi_level's_depth_eV": 0.077, "optical_mass_percent": 26}}, "band_at_the_fermi_surface": {"slope_over_the_undoped_band's": 1.0, "at_each_pair_of_k_points": [1.01, 1.01, 0.99, 0.99], "with_only_the_seven_nearest_put_down_to_the_array": 0.91, "with_the_array's_own_slowing": 0.81, "weight_kept_percent": 70, "on_the_dopant_percent": 12.0, "mostly_in_its_shell": "p", "on_the_replaced_atom_when_undoped_percent": 2.6}, "scattering_potential_for_holes_eV_ang3": 98.0}, "TASK, a meta-GGA made for band gaps": {"k_mesh": "6×6×6, shifted off Γ", "spin": "It was started with a moment, and lost it.", "outcome": "Each dopant gives 1 free hole to the host's valence band, or 6.8×10²⁰ cm⁻³.", "undoped_gap_eV": 2.451, "gap_change_eV": -0.151, "conduction_edge": {"shift_eV": 0.033, "weight_kept_percent": 100, "on_the_dopant_percent": 1.1, "split_between": [{"shift_eV": 0.014, "weight_percent": 67}, {"shift_eV": 0.073, "weight_percent": 33}]}, "valence_edge": {"shift_eV": 0.184, "weight_kept_percent": 83, "on_the_dopant_percent": 11.0, "split_between": [{"shift_eV": -0.403, "weight_percent": 16}, {"shift_eV": 0.184, "weight_percent": 83}]}, "free_holes": {"with_the_dopant": {"fermi_level_below_the_valence_edge_eV": 0.114, "fermi_level_below_the_conduction_edge_eV": 2.414, "optical_mass_in_electron_masses": 0.55, "unscreened_plasma_energy_eV": 1.31}, "undoped_in_a_uniform_background": {"gap_change_eV": 0.028, "fermi_level_below_the_valence_edge_eV": 0.145, "optical_mass_in_electron_masses": 0.548, "unscreened_plasma_energy_eV": 1.31}, "undoped_with_rigid_bands": {"fermi_level_below_the_valence_edge_eV": 0.145, "optical_mass_in_electron_masses": 0.546, "unscreened_plasma_energy_eV": 1.31, "states_at_the_fermi_level_per_eV_cm3": 6.9e+21}}, "band_at_the_fermi_surface": {"slope_over_the_undoped_band's": 0.99, "at_each_pair_of_k_points": [1.0, 1.0, 0.99, 0.98], "with_only_the_seven_nearest_put_down_to_the_array": 0.89, "with_the_array's_own_slowing": 0.79, "weight_kept_percent": 68, "on_the_dopant_percent": 13.0, "mostly_in_its_shell": "p", "on_the_replaced_atom_when_undoped_percent": 2.6}, "scattering_potential_for_holes_eV_ang3": 110.0, "notes": ["The mass with the dopant is rough, and may change much with the cell, since the band keeps only 68% of its weight at the sampled k-points."]}, "LAK, a meta-GGA made for gaps and bonding": {"k_mesh": "6×6×6, shifted off Γ", "spin": "It was started with a moment, and lost it.", "outcome": "Each dopant gives 1 free hole to the host's valence band, or 6.8×10²⁰ cm⁻³.", "undoped_gap_eV": 2.167, "gap_change_eV": -0.126, "conduction_edge": {"shift_eV": 0.039, "weight_kept_percent": 99, "on_the_dopant_percent": 0.9, "split_between": [{"shift_eV": 0.026, "weight_percent": 67}, {"shift_eV": 0.066, "weight_percent": 33}]}, "valence_edge": {"shift_eV": 0.165, "weight_kept_percent": 85, "on_the_dopant_percent": 9.8, "split_between": [{"shift_eV": -0.407, "weight_percent": 15}, {"shift_eV": 0.166, "weight_percent": 85}]}, "free_holes": {"with_the_dopant": {"fermi_level_below_the_valence_edge_eV": 0.119, "fermi_level_below_the_conduction_edge_eV": 2.16, "optical_mass_in_electron_masses": 0.565, "unscreened_plasma_energy_eV": 1.29}, "undoped_in_a_uniform_background": {"gap_change_eV": 0.021, "fermi_level_below_the_valence_edge_eV": 0.146, "optical_mass_in_electron_masses": 0.562, "unscreened_plasma_energy_eV": 1.29}, "undoped_with_rigid_bands": {"fermi_level_below_the_valence_edge_eV": 0.146, "optical_mass_in_electron_masses": 0.56, "unscreened_plasma_energy_eV": 1.3, "states_at_the_fermi_level_per_eV_cm3": 6.9e+21}}, "band_at_the_fermi_surface": {"slope_over_the_undoped_band's": 0.99, "at_each_pair_of_k_points": [1.0, 1.0, 0.99, 0.98], "with_only_the_seven_nearest_put_down_to_the_array": 0.9, "with_the_array's_own_slowing": 0.81, "weight_kept_percent": 70, "on_the_dopant_percent": 12.0, "mostly_in_its_shell": "p", "on_the_replaced_atom_when_undoped_percent": 2.5}, "scattering_potential_for_holes_eV_ang3": 100.0, "notes": ["The mass with the dopant is rough, and may change much with the cell, since the band keeps only 70% of its weight at the sampled k-points."]}, "agreement": "The methods agree on the number of free carriers. At the undoped lattice the gap narrows in HSE06, r²SCAN, TASK and LAK. Against the rigid bands', the optical mass changes by no more than 8% in HSE06, r²SCAN, TASK and LAK."}, "run_times": ["PBEsol relaxation of a doped cell in VASP, 6 runs (64 atoms): 219 to 403 s each on 8 vCPUs (AMD EPYC, Intel Xeon).", "r²SCAN relaxation of a doped cell in VASP, 2 runs (64 atoms): 283 to 322 s each on 16 vCPUs (AMD EPYC).", "r²SCAN relaxation of a doped cell in VASP (64 atoms): 1,541 s on 32 vCPUs (AMD EPYC).", "r²SCAN bands of the doped cell in VASP (64 atoms): 533 s on 16 vCPUs (AMD EPYC).", "r²SCAN stress of the doped cell in VASP (64 atoms): 831 s on 16 vCPUs (AMD EPYC).", "r²SCAN stress of the undoped cell in VASP (64 atoms): 525 s on 16 vCPUs (AMD EPYC).", "r²SCAN bands of the doped cell in VASP (64 atoms): 620 s on 32 vCPUs (Intel Xeon).", "r²SCAN bands of the undoped cell in VASP (64 atoms): 530 s on 16 vCPUs (AMD EPYC).", "r²SCAN bands of the undoped cell with carriers in a uniform background in VASP (64 atoms): 531 s on 16 vCPUs (AMD EPYC).", "TASK bands of the doped cell in VASP (64 atoms): 1,466 s on 32 vCPUs (Intel Xeon).", "TASK bands of the undoped cell in VASP (64 atoms): 527 s on 16 vCPUs (Intel Xeon).", "TASK bands of the undoped cell with carriers in a uniform background in VASP (64 atoms): 395 s on 16 vCPUs (Intel Xeon).", "LAK bands of the doped cell in VASP (64 atoms): 643 s on 32 vCPUs (AMD EPYC).", "LAK bands of the undoped cell in VASP (64 atoms): 725 s on 16 vCPUs (AMD EPYC).", "LAK bands of the undoped cell with carriers in a uniform background in VASP (64 atoms): 463 s on 16 vCPUs (AMD EPYC).", "HSE06 bands of the doped cell in VASP (64 atoms): 1,081 s on 32 vCPUs (AMD EPYC).", "HSE06 bands of the undoped cell in VASP (64 atoms): 1,492 s on 32 vCPUs (Intel Xeon).", "HSE06 bands of the undoped cell with carriers in a uniform background in VASP (64 atoms): 995 s on 32 vCPUs (Intel Xeon)."]}